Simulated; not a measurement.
{"formula": "KAm(SO4)2", "space_group": "P-1", "property": "band gap", "method": {"name": "HSE06, without phonons or spin–orbit coupling", "program": "our DFT code", "known_error": "We have no test on such magnets, and in our tests on four magnetic dioxides of actinides HSE06 missed the measured gap by 0.3 eV on average."}, "notes": ["The least direct gap is taken within one spin.", "With americium this gap may depend on the code: in our one test, of its diiodide, VASP's was 0.4 eV narrower than our DFT code's.", "Spin–orbit coupling, which is left out, splits a partly filled f shell, and may change this gap markedly.", "Coordinates of k are in the reciprocal axes of the conventional cell.", "The remaining notes are on the crystal's structure and ground state.", "Nearly all the compounds of Am from which the hull is built are copies of like elements' compounds, so a missing competing phase is likelier than usual.", "A partly filled 5f shell has several states in r²SCAN, and a calculation can end in one that is up to 0.1 eV per atom above the lowest, with another gap and another ranking of the magnetic orders. In our tests against measurement, r²SCAN bound trivalent americium too weakly, by about 0.8 eV for each Am atom, and tetravalent by 0.4. So it can make americium divalent where it really isn't.", "The ground state's moments on americium are the spins alone, without the orbital moments that spin–orbit coupling brings. In trivalent americium, the usual kind, the orbital moment cancels the spin, so americium may really have no moment.", "r²SCAN puts the filled 5f levels of americium too high and the empty ones too low, so the real gap may be much wider than r²SCAN's, as it was by 1.5 to 2 eV in our tests of three dioxides.", "r²SCAN can choose the wrong magnetic order, or give one to a crystal that really has none."], "caution": "The crystal's structure or ground state is in some doubt; see the notes after the results.", "values": {"band_gap_eV": 3.44, "gap_type": "indirect", "valence_top_at": "zone-boundary point k = (0.5, 0.5, 0.5)", "conduction_bottom_at": "zone-boundary point k = (0.5, 0.5, 0)", "least_direct_gap_eV": 3.47, "least_direct_gap_at": "zone-boundary point k = (0.5, 0.5, 0.5)", "band_gap_with_spin_orbit_eV": null}, "structure": {"cell": {"a": 5.441, "b": 6.936, "c": 8.548, "alpha": 85.71, "beta": 90.2, "gamma": 88.99}, "sites": [["K", "2i", 0.2499, 0.1534, 0.3104], ["Am", "2i", 0.1902, 0.3169, 0.7916], ["S", "2i", 0.2579, 0.6768, 0.4328], ["S", "2i", 0.2743, 0.7971, 0.95], ["O", "2i", 0.0389, 0.8097, 0.4288], ["O", "2i", 0.1305, 0.6316, 0.901], ["O", "2i", 0.154, 0.8657, 0.0909], ["O", "2i", 0.208, 0.5391, 0.3116], ["O", "2i", 0.2881, 0.5795, 0.5898], ["O", "2i", 0.2796, 0.9512, 0.8219], ["O", "2i", 0.4699, 0.2686, 0.0115], ["O", "2i", 0.4804, 0.7888, 0.3908]], "relaxed_in": "r²SCAN", "starting_structure": "a guess, made by putting other elements into another crystal's structure, with its cell estimated from like compounds, by learned potentials and a fit to DFT's volumes"}, "ground_state": {"method": "r²SCAN", "program": "our DFT code", "energy_above_hull_meV_per_atom": 9, "band_gap_eV": 0.67, "band_gap_with_spin_orbit_eV": 0.51, "magnetic_order": "ferromagnetic", "kind_of_order_is_decided_in_this_method": false}, "notes_on_the_results": {"notes": ["Both edges belong to the majority spin.", "HSE06 with spin–orbit coupling isn't set up here for magnets. The change that the coupling makes in r²SCAN would leave a gap of 3.28 eV, but what it does to this partly filled shell there needn't hold in HSE06.", "The remaining notes are on the crystal's structure and ground state.", "The crystal lies 9 meV per atom above another structure of this formula, one built by analogy with a form of KNdS₂O₈, in space group P2_1/c.", "The magnetic order is undecided, since the lowest states are too close to rank with confidence."]}, "run_times": {"this_property": ["Our DFT code, HSE06 single point with band energies, 2 runs (24 atoms, 24 k-points, bands at 5 k-points, spin-polarised): 9.8 min each on 16 vCPUs (Intel Xeon).", "Our DFT code, PBEsol+U single point, 2 runs (24 atoms, 12 k-points, spin-polarised): 23 to 53 s each on 4 vCPUs (Intel Xeon).", "Our DFT code, PBEsol+U search for the lowest filling of the orbitals (24 atoms, 12 k-points, spin-polarised, light settings): 97 s on 4 vCPUs (Intel Xeon).", "Together these used 5.4 vCPU-hours."]}}